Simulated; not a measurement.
{"formula": "Y3GaSn2", "space_group": "Pnma", "property": "Mössbauer parameters", "of": {"nucleus": "119Sn"}, "method": {"name": "r²SCAN", "program": "dft", "known_error": "In our tests its isomer shifts missed 27 measured ones by 0.12 mm/s on average, and its splittings were typically a quarter off, and too large for tin(II)."}, "notes": ["The parameters are for atoms at rest. Velocities are for the γ ray of 23.87 keV. The splitting has the sign of eQVzz, for the excited level's tabulated quadrupole moment Q of −132 mb (Stone, IAEA, INDC(NDS)-0833, 2021). A site's number counts its element's sites in the structure's order.", "The hyperfine field rests on the calculated magnetic order, leaves out its orbital and dipolar parts, and isn't given as a value. At Sb in Pd₂MnSb it was 15% too large (Phys. Rev. C 13, OSTI 7362589).", "The isomer shift is against CaSnO₃ or SnO₂, from the density at the nucleus by a straight line that is fitted to the measured shifts of 27 sites. How well it ranks similar crystals hasn't been tested.", "Spin–orbit coupling is left out, which can move the gradients at and beside Sn. In our tests it moved some heavy elements' by next to nothing, and Bi's in Bi₂Se₃ by over half.", "The gradients are those of the magnetic state, whose order, uneven filling of the orbitals or slight distortion can give a site a gradient or an asymmetry that the structure's symmetry forbids.", "Where the asymmetry is near 1, the signs and Vzz's axis say little."], "caution": "The crystal's structure or ground state is in some doubt; see the notes after the results.", "values": {"sites": {"Sn1": {"isomer_shift_mm_per_s": 1.8, "quadrupole_splitting_mm_per_s": -1.04, "Vzz_1e21_V_per_m2": 11.4, "asymmetry": 0.81, "Vzz_axis": "at 15° to its shortest bond (to Ga)", "contact_hyperfine_field_T": null}, "Sn2": {"isomer_shift_mm_per_s": 1.8, "quadrupole_splitting_mm_per_s": 0.93, "Vzz_1e21_V_per_m2": -10.6, "asymmetry": 0.58, "Vzz_axis": "at 87° to its shortest bond (to Ga)", "contact_hyperfine_field_T": null}}, "mean_isomer_shift_mm_per_s": 1.8}, "structure": {"cell": {"a": 12.182, "b": 4.37, "c": 11.952}, "sites": [["Y", "4c", 0.0535, 0.25, 0.1222], ["Y", "4c", 0.2196, 0.25, 0.7929], ["Y", "4c", 0.3782, 0.25, 0.055], ["Ga", "4c", 0.1316, 0.25, 0.3666], ["Sn", "4c", 0.3127, 0.25, 0.5016], ["Sn", "4c", 0.4922, 0.25, 0.8089]], "relaxed_in": "r²SCAN", "starting_structure": "a calculated one from the Alexandria database"}, "ground_state": {"method": "r²SCAN", "program": "dft", "energy_above_hull_meV_per_atom": 90, "magnetic_order": "ferromagnetic", "kind_of_order_is_decided_in_this_method": false}, "notes_on_the_results": {"notes": ["At Sn1 the calculation gives a contact hyperfine field of −2.8 T, counted as positive along the crystal's net spin moment.", "At Sn2 the calculation gives a contact hyperfine field of −1.0 T, counted as positive along the crystal's net spin moment.", "By Löwdin's projections, Sn1's valence shell holds 1.33 s and 3.22 p electrons, of which the p orbital along the axis of Vzz holds 0.94 electrons, and the two across it 1.14 each on average; Sn2's valence shell holds 1.25 s and 3.04 p electrons, of which the p orbital along the axis of Vzz holds 1.12 electrons, and the two across it 0.96 each on average. These counts move charge from anions to cations, so they compare only between sites with like neighbours, and to about 0.03 electron. In our tests such counts followed large changes of a gradient, but not always those of about 10%. In a few test crystals an s electron was worth about +3.6 mm/s of shift, and a p electron −0.4.", "The remaining notes are on the crystal's structure and ground state.", "DFT often gives a metal weak moments that the real one lacks, so this one's may not be real."]}, "run_times": {"this_property": ["r²SCAN single point with electric field gradients, 2 runs (24 atoms, spin-polarised): 59 s (144 k-points) and 4.8 min (320 k-points) on 16 vCPUs.", "r²SCAN single point (24 atoms, 144 k-points, spin-polarised): 3.2 min on 16 vCPUs (Intel Xeon).", "Together these used 2.4 vCPU-hours."]}}